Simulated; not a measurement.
{"material": "amorphous SiO₂/largely crystalline HfO₂ with an oxide layer of 75% Sc and 25% V", "family": "dipole layers between amorphous silica and largely crystalline hafnia", "design": {"dopant": "V", "codopant": "Sc", "share": 75}, "added_cations_1e14_per_cm2": {"Sc": 5.44, "V": 1.81}, "method": "Learned potentials made this structure. NEP89 quenched the two films, and PET-MAD relaxed them, and then, with every mass set to 25 u, melted the middle of the stack at 5000 K, held it at 3200 K for 4.5 ps, cooled it to 1400 K in 9 ps and then to 100 K, and relaxed it. r²SCAN at 500 eV (PAW, Γ point, dipole correction) then relaxed it for up to 12 steps, towards 0.12 eV/Å. Atoms tagged 0 stayed where the potentials put them, and those tagged 2 moved as one body. The undoped stacks' and crystalline oxides' values were calculated beforehand in the DFT code, with the same PAW files. A threshold shift is the vacuum step of a blank, which is the same stack with a layer of HfO₂, less this stack's.", "check_against_measurements": "This method missed its check: for six elements, differences between mean shifts were 0.32 V off, where 0.25 was allowed and predicting no change gives 0.44. That supports a large change's direction, and not its size. The other quantities are unchecked. Measured with Sc alone, in other stacks: −0.05 V for a whole film of its oxide, with fixed charge taken out (Adachi et al., ECS Transactions 11(4), 157, 2007). No measured shift was compared for V.", "limits": "There is no silicon channel, gate metal or fixed charge, and the layer was put at the interface by hand. The potentials have no explicit long-range electrostatics. PET-MAD's energies favour large dipoles more than r²SCAN's do, so it probably exaggerates differences between layers. The slab's free faces can set its gap. The melt's height is fixed by an assumed volume for each oxide, which the added thickness mostly repeats.", "note": "This is one small glass. Its step scatters from glass to glass by 0.6 to 1.2 V, depending on the layer, so only the mean of many is a prediction. A state's shares are as the DFT code divides it among the atoms, and another division would give other shares.", "zero_of_the_shifts": "The blank only adds HfO₂ to HfO₂, which should shift nothing, yet its vacuum step lies 0.26 ± 0.05 V from that of the stack with no layer, for an unknown cause. So the zero of these shifts is unsure by about that much, and those from the blank were mostly more negative than the measured ones. This layer's mean shift is negative from the blank and positive from the stack with no layer, so the calculation doesn't show which way it moves a threshold.", "threshold_shift_of_all_cells_V": {"mean": -0.195, "standard_error": 0.083, "cells": 126, "mean_from_the_stack_with_no_layer": 0.074}, "r2SCAN": {"vacuum_step_hafnia_less_silica_eV": -1.478, "slab_gap_eV": 2.091, "highest_filled_state_shares": {"O": 0.96, "Si": 0.0, "Hf": 0.04, "Sc": 0.0, "V": 0.0}, "lowest_empty_state_shares": {"O": 0.25, "Si": 0.0, "Hf": 0.03, "Sc": 0.01, "V": 0.72}, "threshold_shift_V": -0.446, "largest_force_left_eV_per_angstrom": 0.078, "dopants": {"Sc": {"effective_coordination_number": 4.58, "oxygen_bond_angstrom": 2.057, "share_of_its_oxygens_on_Si": 0.28, "share_of_its_oxygens_on_Hf": 0.6}, "V": {"effective_coordination_number": 3.96, "oxygen_bond_angstrom": 1.73, "share_of_its_oxygens_on_Si": 0.11, "share_of_its_oxygens_on_Hf": 0.78}}, "Si_O_Si_bridges": 43, "oxygens_on_one_Si": 10, "O_O_bonds": 0}, "structure_from_the_learned_potentials": {"cell_angstrom": [10.5, 10.5, 29.0], "elements": "O O O O O Si O Si O O O O Si O Si O Si O Si O O O O Si O Si Si Si O Si O O O Si O Si Si O Si Si O O Si O O Si O Si O O O O O O O Si Si O O O O Si O O O O O O Si O O Si O O O O Hf O Hf Hf Hf Hf O O O O O O O Hf O O O O O O Hf O Hf Hf O O O O O O Hf O O O O Hf O Hf O O O Hf O Hf O O O O Hf O O O O O Hf Hf Hf O O Hf Hf O O Hf O Hf Hf Hf O O O O O Sc V O O O Sc Sc Sc V O O O Sc Sc O O O", "tags": "1110100010101001100111111110100100011111110100100011001110100000010000101121112222212122212111212212111121221121212122222211221222121111121121121111111111111111111111", "positions_angstrom": [[4.155, 4.199, 9.817], [2.206, 7.742, 9.841], [6.43, 7.59, 12.197], [7.817, 4.798, 8.002], [4.042, 4.455, 12.478], [1.522, 1.25, 6.251], [5.402, 3.393, 7.745], [4.64, 0.647, 6.382], [6.372, 2.566, 12.544], [2.52, 8.545, 5.431], [4.327, 6.554, 10.721], [1.077, 5.396, 6.732], [4.632, 0.166, 9.474], [9.558, 6.74, 7.963], [8.636, 4.002, 6.846], [9.559, 0.927, 9.384], [2.782, 6.962, 11.093], [3.071, 0.876, 6.137], [10.462, 2.067, 8.605], [0.616, 5.725, 17.835], [3.068, 7.838, 12.414], [7.545, 6.676, 9.836], [5.622, 0.123, 12.766], [9.84, 5.7, 11.602], [10.033, 1.654, 11.872], [10.131, 8.568, 12.694], [6.191, 1.231, 11.696], [1.106, 8.886, 6.149], [8.398, 5.921, 12.273], [4.436, 5.568, 5.75], [0.708, 10.421, 5.688], [10.36, 4.283, 12.182], [4.964, 9.688, 5.749], [10.241, 6.297, 6.544], [1.336, 2.779, 5.646], [8.548, 7.702, 15.174], [4.71, 5.02, 11.064], [7.62, 0.724, 11.109], [0.44, 2.922, 11.473], [9.209, 0.569, 10.957], [2.053, 5.525, 11.307], [9.693, 5.322, 10.031], [2.011, 4.146, 6.278], [9.666, 9.601, 11.511], [1.316, 8.785, 7.775], [4.153, 4.334, 8.23], [0.59, 2.93, 9.858], [5.995, 3.208, 6.221], [0.04, 7.7, 5.766], [4.352, 5.691, 7.371], [0.067, 7.129, 11.962], [7.332, 10.373, 15.05], [7.597, 3.036, 6.115], [9.241, 5.176, 5.876], [3.033, 10.23, 9.324], [2.37, 4.495, 12.551], [7.137, 6.422, 11.406], [9.753, 3.099, 7.587], [8.883, 8.287, 13.721], [5.626, 4.54, 5.356], [3.855, 8.33, 7.67], [4.02, 8.399, 6.04], [4.667, 7.1, 5.304], [5.421, 1.825, 5.617], [1.115, 1.322, 7.796], [5.225, 9.362, 10.216], [2.792, 3.655, 7.631], [5.012, 0.698, 7.967], [2.661, 8.774, 8.692], [3.067, 4.83, 5.236], [6.26, 5.018, 11.416], [8.626, 5.834, 8.932], [5.651, 5.38, 20.07], [6.108, 3.994, 17.374], [2.255, 2.014, 23.763], [3.23, 9.056, 18.35], [5.917, 5.842, 16.372], [3.776, 5.231, 17.841], [7.504, 8.412, 23.336], [2.253, 5.825, 22.24], [0.504, 8.413, 23.338], [0.504, 3.161, 23.338], [7.505, 6.939, 21.948], [9.239, 0.202, 20.137], [0.503, 9.663, 21.753], [2.703, 1.657, 16.671], [0.505, 1.69, 21.948], [5.755, 7.267, 23.762], [0.505, 4.413, 21.755], [8.298, 3.852, 16.522], [9.252, 9.706, 23.709], [9.598, 6.512, 15.675], [10.136, 3.243, 18.14], [10.043, 3.701, 15.569], [9.253, 2.014, 23.761], [7.191, 4.578, 15.069], [4.005, 8.412, 23.339], [7.503, 1.689, 21.947], [7.497, 9.61, 19.711], [5.753, 5.825, 22.24], [1.849, 5.21, 13.877], [5.154, 0.057, 17.087], [7.633, 1.974, 16.532], [7.723, 0.062, 17.93], [2.254, 7.265, 23.764], [9.34, 5.448, 20.07], [5.753, 0.576, 22.237], [9.254, 7.265, 23.763], [6.048, 0.639, 19.936], [0.734, 8.168, 18.584], [4.002, 4.411, 21.757], [0.496, 9.902, 19.6], [7.504, 9.662, 21.752], [3.928, 3.389, 16.541], [4.002, 9.662, 21.754], [2.176, 0.269, 20.208], [2.252, 9.707, 23.712], [2.253, 0.576, 22.238], [0.504, 6.94, 21.949], [9.254, 0.577, 22.237], [5.754, 2.016, 23.762], [5.753, 4.457, 23.714], [8.637, 8.054, 19.291], [7.641, 2.914, 19.237], [7.504, 3.161, 23.338], [4.004, 1.689, 21.949], [9.886, 0.875, 15.793], [4.004, 6.938, 21.952], [7.502, 4.412, 21.755], [2.251, 4.456, 23.715], [6.387, 1.761, 18.273], [9.254, 5.826, 22.239], [7.478, 4.784, 19.575], [0.857, 0.67, 18.104], [5.87, 8.524, 19.0], [0.595, 4.404, 19.499], [3.825, 4.326, 19.62], [9.253, 4.455, 23.711], [2.277, 5.672, 19.999], [0.861, 5.358, 15.586], [5.754, 9.707, 23.711], [9.592, 7.192, 17.849], [0.693, 2.213, 16.757], [4.004, 3.161, 23.339], [1.969, 3.896, 16.33], [4.714, 7.524, 16.819], [8.96, 8.741, 16.441], [4.446, 2.527, 18.504], [1.965, 7.081, 15.987], [5.734, 3.787, 13.873], [4.814, 8.953, 17.76], [7.035, 7.239, 15.418], [4.578, 4.952, 15.249], [5.088, 1.387, 10.48], [4.977, 8.815, 12.086], [2.466, 8.26, 14.318], [2.425, 6.982, 17.941], [8.401, 0.202, 16.263], [1.918, 2.977, 12.195], [4.896, 2.33, 15.068], [0.851, 9.057, 13.604], [5.26, 0.316, 14.809], [2.935, 1.022, 18.568], [4.027, 9.383, 14.432], [2.161, 3.097, 19.4], [8.016, 5.632, 17.709]]}, "structure_after_r2SCAN": {"cell_angstrom": [10.5, 10.5, 29.0], "elements": "O O O O O Si O Si O O O O Si O Si O Si O Si O O O O Si O Si Si Si O Si O O O Si O Si Si O Si Si O O Si O O Si O Si O O O O O O O Si Si O O O O Si O O O O O O Si O O Si O O O O Hf O Hf Hf Hf Hf O O O O O O O Hf O O O O O O Hf O Hf Hf O O O O O O Hf O O O O Hf O Hf O O O Hf O Hf O O O O Hf O O O O O Hf Hf Hf O O Hf Hf O O Hf O Hf Hf Hf O O O O O Sc V O O O Sc Sc Sc V O O O Sc Sc O O O", "tags": "1110100010101001100111111110100100011111110100100011001110100000010000101121112222212122212111212212111121221121212122222211221222121111121121121111111111111111111111", "positions_angstrom": [[4.202, 4.155, 9.807], [2.236, 7.717, 9.825], [6.443, 7.562, 12.226], [7.817, 4.798, 8.002], [4.097, 4.38, 12.417], [1.522, 1.25, 6.251], [5.402, 3.393, 7.745], [4.64, 0.647, 6.382], [6.532, 2.541, 12.434], [2.52, 8.545, 5.431], [4.385, 6.509, 10.664], [1.077, 5.396, 6.732], [4.635, 0.151, 9.464], [9.558, 6.74, 7.963], [8.636, 4.002, 6.846], [9.55, 0.923, 9.337], [2.84, 6.908, 11.039], [3.071, 0.876, 6.137], [10.462, 2.067, 8.605], [0.748, 5.664, 17.678], [3.122, 7.767, 12.367], [7.569, 6.679, 9.854], [5.668, 0.127, 12.71], [9.867, 5.657, 11.567], [10.046, 1.596, 11.842], [10.214, 8.535, 12.578], [6.264, 1.196, 11.628], [1.106, 8.886, 6.149], [8.444, 5.91, 12.265], [4.436, 5.568, 5.75], [0.708, 10.421, 5.688], [10.378, 4.243, 12.16], [4.964, 9.688, 5.749], [10.241, 6.297, 6.544], [1.336, 2.779, 5.646], [8.656, 7.684, 15.046], [4.772, 4.985, 11.033], [7.659, 0.6, 11.054], [0.45, 2.872, 11.464], [9.249, 0.511, 10.896], [2.117, 5.462, 11.219], [9.687, 5.268, 10.007], [2.011, 4.146, 6.278], [9.764, 9.541, 11.374], [1.316, 8.785, 7.775], [4.153, 4.334, 8.23], [0.6, 2.91, 9.856], [5.995, 3.208, 6.221], [0.04, 7.7, 5.766], [4.352, 5.691, 7.371], [0.134, 7.072, 11.893], [7.442, 10.326, 14.89], [7.597, 3.036, 6.115], [9.241, 5.176, 5.876], [3.03, 10.23, 9.328], [2.436, 4.44, 12.464], [7.172, 6.423, 11.422], [9.753, 3.099, 7.587], [8.957, 8.279, 13.593], [5.626, 4.54, 5.356], [3.855, 8.33, 7.67], [4.02, 8.399, 6.04], [4.667, 7.1, 5.304], [5.421, 1.825, 5.617], [1.115, 1.322, 7.796], [5.204, 9.337, 10.212], [2.792, 3.655, 7.631], [5.012, 0.698, 7.967], [2.661, 8.774, 8.692], [3.067, 4.83, 5.236], [6.311, 5.007, 11.436], [8.626, 5.834, 8.932], [5.77, 5.292, 19.909], [6.226, 3.944, 17.228], [2.373, 1.905, 23.599], [3.359, 8.993, 18.206], [6.055, 5.796, 16.259], [3.901, 5.182, 17.693], [7.623, 8.302, 23.172], [2.371, 5.716, 22.077], [0.622, 8.304, 23.175], [0.623, 3.052, 23.174], [7.623, 6.829, 21.784], [9.366, 0.13, 19.977], [0.622, 9.554, 21.59], [2.846, 1.602, 16.518], [0.623, 1.581, 21.785], [5.874, 7.158, 23.598], [0.623, 4.304, 21.592], [8.432, 3.777, 16.406], [9.37, 9.596, 23.546], [9.715, 6.495, 15.526], [10.261, 3.192, 17.943], [10.155, 3.656, 15.408], [9.372, 1.905, 23.598], [7.339, 4.558, 14.963], [4.123, 8.302, 23.176], [7.622, 1.58, 21.784], [7.633, 9.555, 19.545], [5.872, 5.716, 22.076], [1.937, 5.196, 13.77], [5.296, -0.001, 16.92], [7.733, 1.915, 16.362], [7.873, 0.012, 17.77], [2.372, 7.156, 23.601], [9.47, 5.364, 19.91], [5.872, 0.467, 22.074], [9.372, 7.156, 23.6], [6.173, 0.569, 19.769], [0.865, 8.113, 18.409], [4.12, 4.302, 21.593], [0.622, 9.842, 19.426], [7.622, 9.553, 21.588], [4.056, 3.36, 16.385], [4.12, 9.552, 21.591], [2.295, 0.179, 20.045], [2.37, 9.597, 23.549], [2.372, 0.467, 22.075], [0.623, 6.83, 21.785], [9.372, 0.468, 22.073], [5.872, 1.906, 23.599], [5.872, 4.348, 23.551], [8.753, 7.992, 19.117], [7.788, 2.856, 19.027], [7.622, 3.052, 23.175], [4.123, 1.58, 21.786], [10.004, 0.839, 15.607], [4.122, 6.829, 21.788], [7.62, 4.303, 21.591], [2.369, 4.347, 23.551], [6.507, 1.686, 18.106], [9.373, 5.717, 22.076], [7.604, 4.706, 19.424], [0.963, 0.645, 17.952], [6.01, 8.466, 18.808], [0.71, 4.338, 19.329], [3.954, 4.268, 19.464], [9.372, 4.346, 23.548], [2.39, 5.572, 19.852], [0.955, 5.302, 15.467], [5.873, 9.598, 23.548], [9.727, 7.142, 17.69], [0.83, 2.147, 16.565], [4.122, 3.052, 23.176], [2.094, 3.847, 16.172], [4.782, 7.461, 16.67], [9.098, 8.728, 16.298], [4.581, 2.49, 18.36], [2.055, 7.047, 15.853], [5.897, 3.786, 13.749], [4.93, 8.899, 17.595], [7.152, 7.232, 15.343], [4.725, 4.924, 15.111], [5.133, 1.371, 10.448], [4.998, 8.809, 12.098], [2.528, 8.251, 14.239], [2.578, 6.952, 17.768], [8.52, 0.159, 16.089], [1.938, 2.924, 12.166], [5.048, 2.315, 14.94], [0.927, 9.046, 13.482], [5.348, 0.295, 14.725], [3.01, 1.076, 18.464], [4.126, 9.335, 14.318], [2.278, 3.015, 19.213], [8.15, 5.566, 17.573]]}, "run_times": ["melt and quench of 2 cells with the learned potential PET-MAD, 64 runs (166 atoms): 2,687 to 6,491 s each on 4 vCPUs (AMD EPYC, Intel Xeon).", "r²SCAN relaxation, 128 runs (166 atoms): 112 to 1,077 s each on 16 vCPUs (AMD EPYC, Intel Xeon).", "HSE06 single point, 4 runs (166 atoms): 555 to 1,062 s each on 16 vCPUs (AMD EPYC, Intel Xeon)."]}